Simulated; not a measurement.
{"formula": "HgWO4", "space_group": "C2/c", "property": "surface energy and band edges", "of": {"face": "(1 1 0)", "termination": "half a plane of Hg, with O at 0.11 Å beneath it as cut"}, "method": {"name": "r²SCAN on a slab, with HSE06 for the band edges that are marked so", "program": "dft", "known_error": "In our tests on ten faces, ionisation energies were on average 0.4 eV off in HSE06 and 0.8 in r²SCAN, and up to 1.1 and 1.7 too low (MgO), and seven faces' affinities 0.3 and 0.4 eV off on average, and up to 0.9 and 1.2; the surface energy is untested."}, "notes": ["The band edges are the crystal's own, and leave out the face's states in the gap.", "The cut leaves half of one plane on each side, and a face that ends in a whole plane can have very different values.", "The slab is bare and stoichiometric. A learned potential (PET-OMat) chose its cut and starting positions, from which r²SCAN relaxed it, with its middle held. A reconstruction may have been missed.", "The values leave out spin–orbit coupling.", "The remaining notes are on the crystal's structure and ground state.", "The gap in r²SCAN is typically 20 to 30% too narrow, by our tests."], "caution": "Some of these results are doubtful; see the notes after them.", "values": {"surface_energy_J_per_m2": 0.46, "ionisation_energy_eV": 7.33, "electron_affinity_eV": 4.62, "ionisation_energy_hse06_eV": 7.96, "electron_affinity_hse06_eV": 4.22, "gap_at_face_eV": 2.59, "empty_surface_states_below_conduction_bottom_eV": 0.13, "tensile_surface_stress_averaged_over_directions_N_per_m": 1.1, "outer_atoms_move_out_from_slab_middle_A": {"Hg": -0.47}}, "structure": {"cell": {"a": 11.376, "b": 6.074, "c": 5.146, "beta": 112.59}, "sites": [["Hg", "4c", 0.25, 0.25, 0], ["W", "4e", 0, 0.1879, 0.25], ["O", "8f", 0.0962, 0.0918, 0.0301], ["O", "8f", 0.1152, 0.3649, 0.4734]], "relaxed_in": "r²SCAN", "starting_structure": "a measured one from the Crystallography Open Database", "slab": {"atoms": 72, "thickness_A": 15.8, "surface_cell": {"a": 6.45, "b": 10.13, "gamma": 107.0}}}, "ground_state": {"method": "r²SCAN", "program": "dft", "energy_above_hull_meV_per_atom": 0, "magnetic_order": "none"}, "notes_on_the_results": {"notes": ["Relaxing moves Hg atoms by up to 1.3 Å, so the values are of a face that has rearranged, and may no longer end as it was cut.", "The cut breaks 3.2 Hg–O (2.05 Å) bonds per nm², besides 12.8 Hg–O (2.64 to 2.77 Å) contacts, for the two new faces together."]}, "run_times": {"this_property": ["The learned potential PET-OMat, first guess at the structure, which DFT may not use (12 atoms): 10 s on 4 vCPUs (AMD EPYC).", "The learned potential PET-OMat, screening and relaxations of candidate slabs, 3 runs (at most 128 atoms): from 1.9 min (1 face) to 16 min (12 faces) on 16 vCPUs (AMD EPYC), summing to 22 min.", "r²SCAN relaxation in a fixed cell, 6 runs (cell with vacuum): from 27 s (48 atoms, 9 k-points, 7 steps) to 1.9 min (120 atoms, 6 k-points, 7 steps) on 16 vCPUs, summing to 6.8 min.", "r²SCAN single point, 9 runs (cell with vacuum): from 12 s (48 atoms, 4 k-points) to 2.1 min (120 atoms, 8 k-points) on 16 vCPUs, summing to 5.5 min.", "r²SCAN single point, 3 runs: from 10 s (12 atoms, 96 k-points) to 32 s (24 atoms, 48 k-points) on 4 vCPUs (Intel Xeon), summing to 73 s.", "r²SCAN single point with band energies, 3 runs (cell with vacuum): from 78 s (72 atoms, 8 k-points, bands at 17 k-points) to 3.1 min (120 atoms, 8 k-points, bands at 17 k-points) on 16 vCPUs (Intel Xeon), summing to 6.2 min.", "r²SCAN single point with band energies, 2 runs (12 atoms, bands at 1 k-point): 9 s (48 k-points) and 10 s (60 k-points) on 4 vCPUs (Intel Xeon).", "HSE06 single point with band energies (12 atoms, 60 k-points, bands at 5 k-points): 34 s on 16 vCPUs (Intel Xeon).", "HSE06 single point, 3 runs (4 k-points, cell with vacuum): from 57 s (48 atoms) to 2.7 min (72 atoms) on 16 vCPUs, summing to 4.6 min.", "Together these used 12 vCPU-hours.", "These runs were for 3 cuts of its faces together."]}}